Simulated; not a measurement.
{"formula": "Au(SeO3)Cl", "space_group": "P-1", "property": "point defect", "of": {"defect": "O vacancy", "site": ["O", "2i", 0.3447, 0.6468, 0.0502]}, "method": {"name": "DD-RSH-CAM supercell at one k-point, with the atoms held where r²SCAN+rVV10 left them after a search in PBEsol, and corrected for its size", "program": "VASP 6.6.1, with our DFT code for the band gap and the permittivities, and pydefect 0.10.1 for the correction", "known_error": "Seven anion vacancies' levels were 0.2 eV from measured ones on average."}, "notes": ["VASP then ran DD-RSH-CAM on three of the defect's structures and on the perfect cell, with the atoms held. Those are the states that were stable in r²SCAN or might become so, and the hybrid hasn't tested any other charge. The valence-band top is the perfect cell's highest level, moved by r²SCAN's step from its k-point to the true top, and the gap of 3.9 eV is DD-RSH-CAM's by our DFT code. These values leave out spin–orbit coupling, which hardly changes the ground state's gap. DD-RSH-CAM's share of exact exchange falls from 100% at short range to 22% at long range, which is the inverse of the crystal's electronic permittivity, and is half way between at 0.4 Å. Where a band edge is made of d levels whose shell isn't full, DD-RSH-CAM's gap can be far too wide: by 1 to 3 eV in the monoxides from MnO to NiO (Liu et al., 2020, J. Phys.: Condens. Matter 32, 015502). In our tests it is 0.7 eV too wide in TiO₂, whose shell is empty, and in LiCoO₂, whose cobalt has no moment, it is 6.5 eV where HSE06 gives 4.2.", "The remaining notes are on the crystal's structure and ground state.", "In our tests on compounds of Rh, Ir, Pd, Pt or Au with oxygen or a halogen, the gap in r²SCAN+rVV10 was typically 30 to 50% narrower than HSE06's, which may itself be too wide."], "caution": "Some of these results are doubtful; see the notes after them.", "structure": {"cell": {"a": 4.171, "b": 9.725, "c": 10.543, "alpha": 80.25, "beta": 87.65, "gamma": 86.92}, "sites": [["Au", "1a", 0, 0, 0], ["Au", "1b", 0, 0, 0.5], ["Au", "2i", 0.003, 0.5801, 0.1864], ["Se", "2i", 0.2212, 0.7134, 0.8982], ["Se", "2i", 0.3072, 0.1337, 0.7263], ["Cl", "2i", 0.2719, 0.1992, 0.432], ["Cl", "2i", 0.357, 0.497, 0.654], ["O", "2i", 0.0288, 0.7628, 0.2457], ["O", "2i", 0.0864, 0.0043, 0.6831], ["O", "2i", 0.0695, 0.3982, 0.1261], ["O", "2i", 0.0886, 0.1706, 0.0699], ["O", "2i", 0.3447, 0.6468, 0.0502], ["O", "2i", 0.3766, 0.0459, 0.8788]], "relaxed_in": "r²SCAN+rVV10", "starting_structure": "a measured one from the Crystallography Open Database"}, "values": {"host_band_gap_eV": 3.94, "stable_charges": [2, 0], "further_charges_may_be_stable": true, "transition_levels": [{"charges": "+2/0", "above_valence_band_eV": 1.15, "below_conduction_band_eV": 2.79}]}, "ground_state": {"method": "r²SCAN+rVV10", "program": "our DFT code", "energy_above_hull_meV_per_atom": 0, "magnetic_order": "none"}, "notes_on_the_results": {"notes": ["Charges from +2 to 0 were calculated, in a supercell of 72 atoms whose images lie 10.8 Å apart. There, at one mean-value k-point, away from Γ, VASP relaxed nine defect structures with PBEsol, and then, with r²SCAN+rVV10, the best at each charge that the defect held. A relaxation stops, often at its first step in the second functional, once it is predicted to gain under 4 meV more in the first or 8 meV in the second, and that gain is counted. One that runs out of steps may have up to 50 meV left. The size correction (after Kumagai and Oba) uses a static permittivity of 4.0 to 8.3 by axis. Of three sites it is on the one that is lowest at a charge of +2, by 0.58 and 0.59 eV in PBEsol. Its other charges were started only there, and on another site its levels may differ. Of the six sites that O has, only three were calculated.", "As the Fermi level rises through the gap, the defect's charge goes from +2 to 0. (+2/0) lies 1.15 eV above the valence-band top and 2.79 eV below the conduction-band bottom. It takes more than one electron at once, but there the charge +1 lies 0.05 eV higher, so near that a negative U isn't shown. No negative state was found to be stable in the gap.", "Counting from the valence-band top, the study from r²SCAN+rVV10's energies, in HSE06's gap of 2.8 eV, has (+2/+1) at 0.46 eV; (+1/0) at 0.65 eV. That puts (+2/+1) 2.30 eV and (+1/0) 2.11 eV below HSE06's conduction-band bottom.", "At a charge of +2, its nearest Se (at first 1.71 Å away) moves about 0.6 Å outwards, and its nearest Au (at first 2.03 Å away) moves about 0.4 Å outwards. At a charge of 0, its nearest Se (at first 1.71 Å away) moves about 0.4 Å inwards, and its nearest Au (at first 2.03 Å away) moves about 0.1 Å inwards.", "At a charge of +1, DD-RSH-CAM leaves a force of 3.1 eV/Å, net of any in the perfect cell, on an atom of a localised state that misses being stable by 0.05 eV, so that state might gain up to some tenths of an eV by relaxing.", "No run was made at a negative charge, since the search stops where PBEsol shows no level of the defect's own for more electrons, so such a state isn't ruled out."]}, "run_times": {"this_property": ["Our DFT code, r²SCAN DFPT permittivity and Born charges with their ground state (24 atoms, 40 k-points, further k-points of its own for the field's response): 2.5 min on 16 vCPUs (Intel Xeon).", "Our DFT code, RPA@r²SCAN dielectric matrix at one q-point with its ground state (24 atoms, 2 k-points, 1,755 empty bands, 150 eV screening cutoff): 42 s on 16 vCPUs (AMD EPYC).", "Our DFT code, DD-RSH-CAM single point (24 atoms, 24 k-points): 4.8 min on 16 vCPUs (Intel Xeon).", "Our DFT code, DD-RSH-CAM's screened stand-in single point with band energies (24 atoms, 24 k-points, bands at 1 k-point): 7.4 min on 16 vCPUs (AMD EPYC).", "Our DFT code, r²SCAN single point (24 atoms, 24 k-points): 25 s on 4 vCPUs (AMD EPYC).", "Our DFT code, r²SCAN single point (24 atoms, 96 k-points): 20 s on 16 vCPUs (AMD EPYC).", "Our DFT code, r²SCAN single point with band energies, 3 runs (24 atoms, 24 k-points): from 13 s (bands at 30 k-points) to 21 s (bands at 109 k-points) on 16 vCPUs (AMD EPYC), summing to 54 s.", "Our DFT code, HSE06 single point with band energies (24 atoms, 24 k-points, bands at 1 k-point): 4.6 min on 16 vCPUs (Intel Xeon).", "Our DFT code, r²SCAN single point with band energies (24 atoms, 56 k-points, bands at 4 k-points): 14 s on 16 vCPUs (Intel Xeon).", "Our DFT code, r²SCAN DFPT Γ-point phonons, permittivity and Born charges with their ground state (24 atoms, 40 k-points, further k-points of its own for the field's response): 4.0 min on 16 vCPUs (Intel Xeon).", "pydefect, finite-size charge corrections, 10 runs: 2 to 4 s each on 4 vCPUs, summing to 24 s.", "Its runs, timed or not, include those on the perfect crystal, and the semilocal search for the defect's structures."]}}